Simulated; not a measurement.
{"formula": "NaLi2NpBr6", "space_group": "R3", "property": "effective masses", "method": {"name": "r²SCAN+rVV10 without spin–orbit coupling or phonons, as the bare bands' conductivity masses, averaged over each edge's carriers at 300 K", "program": "The DFT code and BoltzTraP2 26.3.1"}, "notes": ["A carrier's mass is the harmonic mean over directions.", "The distance to the next band is the least at one k-point, among the states within 0.1 eV of the edge.", "The masses are averaged over magnetic domains.", "The moments are held in their order, which a real crystal may have lost at 300 K. Another order, even of nearly the same energy, can halve or double a heavy mass.", "Values are capped at 50 mₑ. A heavier mass is only rough, and the interpolation's noise can make it far too light.", "In reality an actinide's 5f bands are much changed by spin–orbit coupling and by correlation, which are left out, so the figures for any edge that is made of them are only a rough guide.", "The remaining notes are on the crystal's structure and ground state.", "A partly filled 5f shell has several states in r²SCAN, and a calculation can end in one that is up to 0.1 eV per atom above the lowest, with another gap and another ranking of the magnetic orders.", "The ground state's moments on neptunium are the spins alone, without the orbital moments that spin–orbit coupling brings. The real moments on neptunium, and their order, may be quite different, or they may vanish.", "r²SCAN puts the filled 5f levels of neptunium too high and the empty ones too low, so the real gap may be much wider than r²SCAN's, as it was by 1.5 to 2 eV in our tests of three dioxides.", "r²SCAN+rVV10 can choose the wrong magnetic order, or give one to a crystal that really has none."], "caution": "Some of these results are doubtful; see the notes after them.", "values": {"electron_mass_mₑ": "over 50", "electron_masses_by_direction_mₑ": {"in the ab plane": "over 50", "along c": "over 50"}, "electron_density_of_states_mass_mₑ": 25, "effective_density_of_conduction_states_at_300_K_per_cm3": 3.2e+21, "distance_to_the_next_conduction_band_of_its_spin_eV": 0.08, "hole_mass_mₑ": "over 50", "hole_masses_by_direction_mₑ": {"in the ab plane": "over 50", "along c": "over 50"}, "hole_density_of_states_mass_mₑ": 20, "effective_density_of_valence_states_at_300_K_per_cm3": 2.2e+21, "distance_to_the_next_valence_band_of_its_spin_eV": 0.11}, "structure": {"cell": {"a": 7.042, "c": 19.374}, "sites": [["Na", "3a", 0, 0, 0], ["Li", "3a", 0, 0, 0.1979], ["Li", "3a", 0, 0, 0.698], ["Np", "3a", 0, 0, 0.5057], ["Br", "9b", 0.0326, 0.3404, 0.77], ["Br", "9b", 0.0415, 0.702, 0.2714]], "relaxed_in": "r²SCAN+rVV10", "starting_structure": "a calculated one from the Alexandria database"}, "ground_state": {"method": "r²SCAN+rVV10", "program": "dft", "energy_above_hull_meV_per_atom": 45, "magnetic_order": "antiferromagnetic"}, "notes_on_the_results": {"notes": ["Electrons: 1300 mₑ in the ab plane and 1500 along c, with a harmonic mean of 1400. Their density-of-states mass, with all bands and valleys, is 25.1 mₑ. At the edge's own wavevector, the next band of its spin lies 0.08 eV higher. Among the states within 0.1 eV of the edge, that vertical distance is no smaller.", "Holes: 460 mₑ in the ab plane and 150 along c, with a harmonic mean of 270. Their density-of-states mass, with all bands and valleys, is 19.6 mₑ. At the edge's own wavevector, the next band of its spin lies 0.12 eV lower. Among the states within 0.1 eV of the edge, that vertical distance falls to about 0.11 eV.", "The gap of these bands, 1.95 eV, is well under HSE06's, 3.83, so their edges may be other states than the real ones, or have other shapes.", "The magnetic cell is twice as large as the crystal's primitive cell. That folds the bands, so the next band can be the same one, brought from another wavevector."], "on_the_method": {"known_error": "We have no test on magnets or on bands as narrow as its electrons' and holes', whose masses depend strongly on the functional, and whose real carriers often hop as small polarons."}}, "run_times": {"this_property": ["r²SCAN+rVV10 single point with band energies, 4 runs (20 atoms, 72 k-points, spin-polarised): from 15 min (bands at 320 k-points) to 20 min (bands at 36 k-points) on 16 vCPUs (Intel Xeon), summing to 72 min.", "BoltzTraP2, band interpolation and Boltzmann transport (20 atoms, 14 bands, 50 irreducible k-points): 4 s on 4 vCPUs (AMD EPYC).", "Together these used 19 vCPU-hours."]}}